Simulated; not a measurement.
{"material": "amorphous SiO₂/largely crystalline HfO₂ with an oxide layer of 75% Zr and 25% Ta", "family": "dipole layers between amorphous silica and largely crystalline hafnia", "design": {"dopant": "Zr", "codopant": "Ta", "share": 25}, "added_cations_1e14_per_cm2": {"Ta": 1.81, "Zr": 5.44}, "method": "Learned potentials made this structure. NEP89 quenched the two films, and PET-MAD relaxed them, and then, with every mass set to 25 u, melted the middle of the stack at 5000 K, held it at 3200 K for 4.5 ps, cooled it to 1400 K in 9 ps and then to 100 K, and relaxed it. r²SCAN at 500 eV (PAW, Γ point, dipole correction) then relaxed it for up to 12 steps, towards 0.12 eV/Å. Atoms tagged 0 stayed where the potentials put them, and those tagged 2 moved as one body. The undoped stacks' and crystalline oxides' values were calculated beforehand in the DFT code, with the same PAW files. A threshold shift is the vacuum step of a blank, which is the same stack with a layer of HfO₂, less this stack's.", "check_against_measurements": "This method missed its check: for six elements, differences between mean shifts were 0.32 V off, where 0.25 was allowed and predicting no change gives 0.44. That supports a large change's direction, and not its size. The other quantities are unchecked. No measured shift was compared for Zr.", "limits": "There is no silicon channel, gate metal or fixed charge, and the layer was put at the interface by hand. The potentials have no explicit long-range electrostatics. PET-MAD's energies favour large dipoles more than r²SCAN's do, so it probably exaggerates differences between layers. The slab's free faces can set its gap. The melt's height is fixed by an assumed volume for each oxide, which the added thickness mostly repeats.", "note": "This is one small glass. Its step scatters from glass to glass by 0.6 to 1.2 V, depending on the layer, so only the mean of many is a prediction. A state's shares are as the DFT code divides it among the atoms, and another division would give other shares.", "zero_of_the_shifts": "The blank only adds HfO₂ to HfO₂, which should shift nothing, yet its vacuum step lies 0.26 ± 0.05 V from that of the stack with no layer, for an unknown cause. So the zero of these shifts is unsure by about that much, and those from the blank were mostly more negative than the measured ones. This layer's mean shift is negative from the blank and positive from the stack with no layer, so the calculation doesn't show which way it moves a threshold.", "threshold_shift_of_all_cells_V": {"mean": -0.126, "standard_error": 0.059, "cells": 127, "mean_from_the_stack_with_no_layer": 0.139}, "r2SCAN": {"vacuum_step_hafnia_less_silica_eV": -1.921, "slab_gap_eV": 4.079, "highest_filled_state_shares": {"Si": 0.01, "O": 0.96, "Hf": 0.01, "Zr": 0.01, "Ta": 0.01}, "lowest_empty_state_shares": {"Si": 0.0, "O": 0.4, "Hf": 0.54, "Zr": 0.05, "Ta": 0.0}, "threshold_shift_V": 0.394, "largest_force_left_eV_per_angstrom": 0.113, "dopants": {"Ta": {"effective_coordination_number": 5.41, "oxygen_bond_angstrom": 1.983, "share_of_its_oxygens_on_Si": 0.42, "share_of_its_oxygens_on_Hf": 0.58}, "Zr": {"effective_coordination_number": 5.18, "oxygen_bond_angstrom": 2.071, "share_of_its_oxygens_on_Si": 0.28, "share_of_its_oxygens_on_Hf": 0.56}}, "Si_O_Si_bridges": 41, "oxygens_on_one_Si": 14, "O_O_bonds": 0}, "structure_from_the_learned_potentials": {"cell_angstrom": [10.5, 10.5, 30.0], "elements": "Si Si O O Si O Si O Si Si O O O O O O Si O O Si O O Si O O O O O Si O O O O Si O O Si Si O O Si O Si Si O O Si Si O O O O O O Si O O O O O O O Si O O Si O Si Si O O Si O O O Hf Hf O Hf Hf O Hf Hf O O O O O O Hf O O O O O O O O O Hf Hf O O O Hf Hf O O O Hf O O O O Hf O Hf O O Hf Hf O Hf Hf Hf Hf O O O O O Hf O Hf O O O O O Hf O O O Hf Zr Ta O Zr Zr O O O O O O Zr O O O O Zr O O O Ta Zr O O O", "tags": "1010111100011110001000011011000000011001111000111010100111000110000100011122122211121221221112212221211211121222212111221211212111222211212111221111111111111111111111111", "positions_angstrom": [[0.041, 4.964, 11.377], [3.743, 7.962, 6.537], [1.248, 9.344, 12.439], [6.683, 7.696, 8.432], [8.702, 5.106, 14.052], [1.351, 7.962, 9.797], [5.823, 8.358, 11.553], [2.681, 5.598, 9.501], [7.82, 4.75, 7.59], [2.595, 2.684, 7.866], [5.491, 1.182, 6.703], [3.578, 0.421, 13.6], [3.811, 5.204, 13.244], [5.094, 9.218, 15.073], [6.085, 9.645, 10.583], [7.615, 5.301, 9.108], [2.109, 6.927, 8.846], [10.08, 1.79, 8.702], [6.203, 6.938, 10.816], [6.416, 6.373, 9.316], [4.412, 10.348, 8.665], [3.906, 3.559, 8.185], [4.159, 0.345, 7.129], [6.686, 8.449, 12.923], [4.258, 8.337, 12.007], [9.396, 4.462, 7.426], [2.885, 2.764, 12.512], [4.44, 1.075, 11.127], [6.806, 7.455, 6.82], [1.114, 6.364, 7.714], [6.284, 1.548, 9.2], [2.072, 2.208, 9.302], [2.573, 7.153, 5.684], [4.028, 4.717, 9.306], [5.128, 5.672, 8.653], [0.016, 3.506, 10.618], [10.227, 7.775, 9.862], [6.64, 1.864, 7.634], [7.368, 5.939, 6.564], [1.602, 5.039, 11.907], [8.921, 0.05, 14.273], [9.324, 0.088, 12.718], [10.461, 10.053, 11.734], [9.496, 8.738, 6.892], [3.752, 9.564, 6.237], [1.523, 3.654, 7.193], [4.092, 1.655, 12.616], [0.556, 2.118, 9.937], [4.151, 4.24, 10.85], [0.493, 5.216, 5.497], [8.244, 6.613, 14.606], [6.892, 3.44, 7.357], [7.562, 0.892, 14.448], [9.544, 8.254, 8.453], [1.056, 6.641, 6.122], [10.118, 6.213, 10.371], [9.705, 8.882, 10.901], [0.517, 0.838, 10.916], [3.296, 7.754, 8.101], [2.926, 1.389, 6.976], [8.011, 1.134, 7.237], [8.639, 9.034, 14.796], [3.068, 4.332, 12.103], [10.473, 7.84, 5.94], [5.292, 7.533, 6.204], [9.605, 1.288, 7.208], [10.063, 10.273, 6.827], [5.312, 0.415, 9.917], [0.107, 3.94, 6.489], [7.954, 8.522, 6.35], [10.096, 2.412, 6.1], [3.985, 5.852, 14.704], [3.074, 0.903, 19.527], [8.103, 4.077, 18.949], [2.021, 4.051, 22.686], [8.741, 0.55, 24.068], [7.305, 9.332, 19.018], [4.74, 7.556, 22.493], [3.494, 0.552, 24.078], [6.155, 2.302, 22.968], [0.5, 0.321, 18.779], [4.709, 0.424, 20.386], [9.987, 7.695, 20.358], [9.992, 4.054, 22.482], [1.074, 7.692, 19.042], [9.991, 0.553, 22.486], [4.79, 2.306, 24.444], [6.058, 9.274, 20.811], [4.74, 0.556, 22.49], [0.908, 5.802, 22.968], [7.4, 4.141, 14.06], [9.726, 4.408, 15.102], [5.59, 2.317, 20.74], [9.989, 7.553, 22.483], [2.02, 7.554, 22.688], [5.416, 3.558, 18.445], [10.038, 2.305, 24.442], [7.598, 9.303, 24.492], [7.598, 5.798, 24.497], [6.62, 2.51, 14.854], [6.155, 9.302, 22.97], [5.972, 5.594, 20.65], [5.458, 6.532, 14.863], [2.348, 2.302, 24.503], [7.529, 6.06, 18.938], [9.157, 7.702, 16.403], [3.469, 5.954, 20.313], [2.349, 9.303, 24.502], [0.712, 9.395, 20.913], [3.493, 7.552, 24.08], [7.27, 0.552, 22.676], [4.74, 4.06, 22.492], [2.02, 0.552, 22.69], [2.517, 1.636, 16.535], [0.907, 2.302, 22.971], [2.762, 6.627, 17.487], [2.03, 9.653, 19.297], [5.873, 0.402, 18.737], [10.039, 9.298, 24.442], [8.744, 7.549, 24.069], [9.734, 4.01, 20.371], [7.597, 2.3, 24.491], [9.754, 0.68, 20.323], [4.789, 7.474, 20.424], [0.906, 9.302, 22.971], [1.824, 5.718, 19.065], [7.27, 4.052, 22.678], [6.081, 7.539, 18.899], [8.737, 6.026, 20.496], [0.461, 2.384, 20.834], [7.267, 7.55, 22.684], [3.493, 4.052, 24.079], [10.039, 5.8, 24.439], [8.743, 4.05, 24.067], [0.138, 4.674, 18.609], [2.958, 3.922, 18.888], [4.79, 5.803, 24.454], [7.147, 8.398, 16.633], [2.347, 5.803, 24.499], [4.582, 4.115, 20.24], [7.59, 2.782, 16.768], [8.683, 9.351, 20.537], [4.792, 9.305, 24.448], [6.153, 5.8, 22.975], [7.158, 2.182, 18.727], [1.831, 7.86, 16.4], [5.042, 1.818, 16.155], [0.636, 0.74, 16.731], [3.858, 0.079, 15.903], [2.951, 9.412, 17.47], [8.336, 5.874, 17.122], [2.196, 9.508, 15.184], [10.125, 0.741, 15.07], [8.38, 0.498, 18.576], [9.482, 5.105, 12.602], [2.914, 8.962, 13.314], [3.573, 9.036, 20.431], [8.771, 7.818, 18.589], [2.912, 7.146, 14.759], [5.321, 2.337, 13.365], [3.784, 3.19, 17.128], [3.814, 4.641, 15.799], [0.221, 9.056, 16.794], [0.413, 6.703, 16.048], [6.62, 8.047, 14.806], [9.314, 4.0, 16.97], [8.448, 2.243, 20.427], [0.718, 5.767, 20.858], [10.336, 2.375, 17.347]]}, "structure_after_r2SCAN": {"cell_angstrom": [10.5, 10.5, 30.0], "elements": "Si Si O O Si O Si O Si Si O O O O O O Si O O Si O O Si O O O O O Si O O O O Si O O Si Si O O Si O Si Si O O Si Si O O O O O O Si O O O O O O O Si O O Si O Si Si O O Si O O O Hf Hf O Hf Hf O Hf Hf O O O O O O Hf O O O O O O O O O Hf Hf O O O Hf Hf O O O Hf O O O O Hf O Hf O O Hf Hf O Hf Hf Hf Hf O O O O O Hf O Hf O O O O O Hf O O O Hf Zr Ta O Zr Zr O O O O O O Zr O O O O Zr O O O Ta Zr O O O", "tags": "1010111100011110001000011011000000011001111000111010100111000110000100011122122211121221221112212221211211121222212111221211212111222211212111221111111111111111111111111", "positions_angstrom": [[0.118, 4.934, 11.323], [3.743, 7.962, 6.537], [1.244, 9.308, 12.455], [6.683, 7.696, 8.432], [8.82, 5.099, 13.965], [1.365, 7.991, 9.779], [5.89, 8.368, 11.532], [2.685, 5.602, 9.509], [7.82, 4.75, 7.59], [2.595, 2.684, 7.866], [5.491, 1.182, 6.703], [3.701, 0.385, 13.566], [3.911, 5.229, 13.193], [5.319, 9.214, 15.056], [6.136, 9.647, 10.552], [7.615, 5.301, 9.108], [2.109, 6.927, 8.846], [10.08, 1.79, 8.702], [6.234, 6.934, 10.818], [6.416, 6.373, 9.316], [4.412, 10.348, 8.665], [3.906, 3.559, 8.185], [4.159, 0.345, 7.129], [6.8, 8.469, 12.87], [4.325, 8.356, 11.987], [9.396, 4.462, 7.426], [3.005, 2.759, 12.57], [4.465, 1.065, 11.105], [6.806, 7.455, 6.82], [1.114, 6.364, 7.714], [6.284, 1.548, 9.2], [2.072, 2.208, 9.302], [2.573, 7.153, 5.684], [4.028, 4.717, 9.306], [5.128, 5.672, 8.653], [0.052, 3.452, 10.632], [10.247, 7.75, 9.84], [6.64, 1.864, 7.634], [7.368, 5.939, 6.564], [1.665, 4.989, 11.9], [9.064, 0.048, 14.194], [9.358, 0.152, 12.619], [10.488, 10.013, 11.688], [9.496, 8.738, 6.892], [3.752, 9.564, 6.237], [1.523, 3.654, 7.193], [4.205, 1.642, 12.603], [0.573, 2.076, 9.928], [4.19, 4.216, 10.832], [0.493, 5.216, 5.497], [8.386, 6.605, 14.521], [6.892, 3.44, 7.357], [7.682, 0.816, 14.475], [9.544, 8.254, 8.453], [1.056, 6.641, 6.122], [10.214, 6.169, 10.294], [9.708, 8.813, 10.918], [0.59, 0.748, 10.838], [3.296, 7.754, 8.101], [2.926, 1.389, 6.976], [8.011, 1.134, 7.237], [8.879, 8.998, 14.647], [3.143, 4.314, 12.105], [10.473, 7.84, 5.94], [5.292, 7.533, 6.204], [9.605, 1.288, 7.208], [10.063, 10.273, 6.827], [5.334, 0.404, 9.9], [0.107, 3.94, 6.489], [7.954, 8.522, 6.35], [10.096, 2.412, 6.1], [4.147, 5.861, 14.654], [3.492, 0.985, 19.353], [8.451, 4.103, 18.829], [2.428, 4.088, 22.525], [9.148, 0.587, 23.907], [7.67, 9.36, 18.85], [5.146, 7.593, 22.331], [3.901, 0.59, 23.916], [6.562, 2.339, 22.806], [0.875, 0.373, 18.643], [5.115, 0.469, 20.228], [10.364, 7.73, 20.18], [10.399, 4.092, 22.321], [1.434, 7.761, 18.802], [10.398, 0.59, 22.324], [5.197, 2.343, 24.283], [6.456, 9.314, 20.655], [5.147, 0.593, 22.329], [1.315, 5.84, 22.806], [7.532, 4.126, 13.997], [9.917, 4.433, 14.958], [6.01, 2.353, 20.587], [10.396, 7.591, 22.322], [2.427, 7.592, 22.526], [5.715, 3.568, 18.319], [10.445, 2.342, 24.281], [8.005, 9.34, 24.33], [8.005, 5.835, 24.336], [6.799, 2.483, 14.8], [6.562, 9.34, 22.808], [6.349, 5.634, 20.514], [5.624, 6.535, 14.801], [2.755, 2.34, 24.342], [7.864, 6.08, 18.845], [9.408, 7.718, 16.266], [3.854, 6.006, 20.141], [2.756, 9.34, 24.341], [1.112, 9.41, 20.755], [3.9, 7.59, 23.918], [7.677, 0.589, 22.515], [5.147, 4.097, 22.331], [2.427, 0.59, 22.528], [2.736, 1.637, 16.42], [1.314, 2.339, 22.81], [3.128, 6.627, 17.353], [2.423, 9.749, 19.176], [6.249, 0.424, 18.579], [10.446, 9.336, 24.281], [9.151, 7.586, 23.908], [10.107, 4.028, 20.216], [8.004, 2.337, 24.33], [10.122, 0.712, 20.17], [5.148, 7.522, 20.271], [1.314, 9.339, 22.81], [2.189, 5.742, 18.921], [7.677, 4.09, 22.516], [6.431, 7.568, 18.764], [9.135, 6.047, 20.363], [0.854, 2.419, 20.675], [7.674, 7.588, 22.523], [3.9, 4.089, 23.917], [10.446, 5.837, 24.278], [9.15, 4.087, 23.906], [0.49, 4.713, 18.456], [3.269, 3.944, 18.814], [5.197, 5.84, 24.293], [7.43, 8.46, 16.543], [2.754, 5.84, 24.337], [4.946, 4.152, 20.095], [7.87, 2.82, 16.653], [9.077, 9.375, 20.377], [5.199, 9.342, 24.287], [6.56, 5.837, 22.814], [7.509, 2.213, 18.594], [2.059, 7.876, 16.399], [5.274, 1.812, 16.106], [0.846, 0.753, 16.582], [4.092, 0.088, 15.783], [3.258, 9.413, 17.361], [8.578, 5.891, 17.0], [2.366, 9.507, 15.15], [10.286, 0.759, 14.947], [8.748, 0.528, 18.435], [9.531, 5.13, 12.5], [2.952, 8.941, 13.261], [3.965, 9.107, 20.291], [9.108, 7.815, 18.456], [3.072, 7.156, 14.713], [5.482, 2.269, 13.319], [4.001, 3.164, 17.055], [4.002, 4.622, 15.724], [0.413, 9.093, 16.678], [0.663, 6.677, 16.055], [6.818, 8.034, 14.739], [9.606, 4.054, 16.845], [8.836, 2.276, 20.287], [1.124, 5.844, 20.696], [10.582, 2.4, 17.228]]}, "run_times": ["melt and quench of 2 cells with the learned potential PET-MAD, 64 runs (169 atoms): 3,575 to 5,745 s each on 4 vCPUs (AMD EPYC).", "r²SCAN relaxation, 128 runs (169 atoms): 101 to 1,097 s each on 16 vCPUs (AMD EPYC, Intel Xeon).", "HSE06 single point, 4 runs (169 atoms): 649 to 826 s each on 16 vCPUs (AMD EPYC, Intel Xeon)."]}